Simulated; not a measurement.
{"material": "amorphous SiO₂/largely crystalline HfO₂ with an oxide layer of 75% V and 25% Sn", "family": "dipole layers between amorphous silica and largely crystalline hafnia", "design": {"dopant": "Sn", "codopant": "V", "share": 75}, "added_cations_1e14_per_cm2": {"Sn": 1.81, "V": 5.44}, "method": "Learned potentials made this structure. NEP89 quenched the two films, and PET-MAD relaxed them, and then, with every mass set to 25 u, melted the middle of the stack at 5000 K, held it at 3200 K for 4.5 ps, cooled it to 1400 K in 9 ps and then to 100 K, and relaxed it. r²SCAN at 500 eV (PAW, Γ point, dipole correction) then relaxed it for up to 12 steps, towards 0.12 eV/Å. Atoms tagged 0 stayed where the potentials put them, and those tagged 2 moved as one body. The undoped stacks' and crystalline oxides' values were calculated beforehand in the DFT code, with the same PAW files. A threshold shift is the vacuum step of a blank, which is the same stack with a layer of HfO₂, less this stack's.", "check_against_measurements": "This method missed its check: for six elements, differences between mean shifts were 0.32 V off, where 0.25 was allowed and predicting no change gives 0.44. That supports a large change's direction, and not its size. The other quantities are unchecked. No measured shift was compared for Sn. No measured shift was compared for V.", "limits": "There is no silicon channel, gate metal or fixed charge, and the layer was put at the interface by hand. The potentials have no explicit long-range electrostatics. PET-MAD's energies favour large dipoles more than r²SCAN's do, so it probably exaggerates differences between layers. The slab's free faces can set its gap. The melt's height is fixed by an assumed volume for each oxide, which the added thickness mostly repeats.", "note": "This is one small glass. Its step scatters from glass to glass by 0.6 to 1.2 V, depending on the layer, so only the mean of many is a prediction. A state's shares are as the DFT code divides it among the atoms, and another division would give other shares.", "zero_of_the_shifts": "The blank only adds HfO₂ to HfO₂, which should shift nothing, yet its vacuum step lies 0.26 ± 0.05 V from that of the stack with no layer, for an unknown cause. So the zero of these shifts is unsure by about that much, and those from the blank were mostly more negative than the measured ones. This layer's mean shift is negative from the blank and positive from the stack with no layer, so the calculation doesn't show which way it moves a threshold.", "threshold_shift_of_all_cells_V": {"mean": -0.144, "standard_error": 0.078, "cells": 119, "mean_from_the_stack_with_no_layer": 0.134}, "r2SCAN": {"vacuum_step_hafnia_less_silica_eV": -0.294, "slab_gap_eV": 1.389, "highest_filled_state_shares": {"O": 0.95, "Si": 0.0, "Hf": 0.05, "V": 0.0, "Sn": 0.0}, "lowest_empty_state_shares": {"O": 0.27, "Si": 0.0, "Hf": 0.01, "V": 0.7, "Sn": 0.02}, "threshold_shift_V": -1.333, "largest_force_left_eV_per_angstrom": 0.099, "dopants": {"Sn": {"effective_coordination_number": 4.84, "oxygen_bond_angstrom": 2.023, "share_of_its_oxygens_on_Si": 0.33, "share_of_its_oxygens_on_Hf": 0.56}, "V": {"effective_coordination_number": 3.95, "oxygen_bond_angstrom": 1.717, "share_of_its_oxygens_on_Si": 0.08, "share_of_its_oxygens_on_Hf": 0.75}}, "Si_O_Si_bridges": 45, "oxygens_on_one_Si": 6, "O_O_bonds": 0}, "structure_from_the_learned_potentials": {"cell_angstrom": [10.5, 10.5, 30.0], "elements": "O O O Si O Si Si Si O O O O O O Si O Si Si O O O O O O Si O Si O O Si Si Si O Si O O O Si Si O O O O O O O O Si O O O Si O Si O O O O O O Si O Si O Si O Si O Si O Si O O O O O O O Hf O O O O O O Hf Hf Hf O Hf O Hf O O Hf O O O O O O O O O O Hf O O Hf O O O O Hf O Hf Hf O O O O Hf O Hf O O Hf O O O Hf Hf O O Hf Hf Hf Hf O Hf Hf O O Hf O O V O O O O O O O O Sn Sn O O V O O O O O V V V V O O", "tags": "101000111111111001111000110001010101111100111011101011100000001001110000112112112122122211111222121211211222112211112222212112211111212222212221111111111111111111111111111", "positions_angstrom": [[4.951, 0.053, 14.899], [4.009, 0.845, 5.843], [1.095, 2.69, 12.33], [4.506, 9.771, 5.958], [3.148, 3.468, 6.31], [2.521, 4.906, 6.907], [3.492, 5.323, 9.887], [9.272, 2.926, 9.352], [4.125, 10.263, 11.835], [8.794, 5.455, 12.15], [10.388, 4.484, 13.96], [7.154, 8.519, 14.863], [4.472, 6.333, 10.707], [9.347, 6.946, 14.359], [5.505, 0.209, 11.124], [4.399, 2.02, 8.203], [7.486, 9.611, 6.149], [4.159, 2.392, 9.788], [6.926, 10.378, 11.851], [2.693, 1.904, 10.234], [8.772, 8.844, 12.735], [7.993, 0.663, 6.008], [10.472, 0.589, 6.392], [8.596, 8.468, 5.735], [7.8, 9.026, 11.457], [0.678, 6.556, 12.539], [9.773, 7.464, 6.291], [3.448, 8.718, 5.247], [9.188, 4.302, 8.42], [1.293, 1.775, 11.006], [3.411, 1.947, 6.905], [9.909, 5.868, 13.263], [0.634, 7.739, 5.401], [0.568, 3.02, 13.823], [2.069, 1.305, 7.564], [1.404, 0.202, 11.494], [2.502, 8.221, 11.518], [8.657, 8.426, 14.316], [1.41, 7.067, 11.202], [8.311, 3.262, 10.618], [2.666, 6.396, 6.199], [0.243, 10.16, 8.788], [8.683, 9.066, 10.067], [4.172, 3.921, 10.265], [2.04, 5.758, 10.467], [9.349, 5.873, 6.218], [5.675, 9.885, 9.779], [2.606, 9.736, 12.06], [0.364, 7.795, 10.244], [8.902, 1.745, 8.286], [5.337, 1.748, 10.695], [9.834, 4.478, 6.932], [6.711, 7.811, 11.342], [7.668, 4.535, 11.412], [0.156, 2.342, 9.993], [1.863, 9.152, 7.087], [10.144, 7.732, 7.868], [6.03, 9.548, 5.376], [9.42, 3.087, 6.126], [0.948, 4.583, 7.08], [9.185, 1.55, 6.686], [3.348, 5.159, 8.264], [5.984, 6.756, 10.341], [7.209, 9.273, 7.712], [2.166, 7.961, 5.972], [6.603, 4.016, 12.513], [10.063, 8.715, 9.212], [6.933, 5.452, 10.289], [1.078, 0.036, 7.448], [4.611, 9.432, 7.556], [5.838, 8.989, 8.51], [5.655, 7.423, 8.898], [4.232, 5.007, 14.651], [2.06, 5.249, 16.122], [1.654, 4.237, 24.701], [5.561, 8.965, 18.369], [5.607, 7.498, 21.07], [4.093, 0.728, 24.751], [10.412, 9.392, 17.37], [3.663, 9.692, 20.07], [1.689, 2.491, 22.744], [0.992, 2.466, 18.718], [1.653, 0.737, 24.697], [6.906, 7.732, 24.702], [3.465, 1.962, 19.628], [5.531, 4.231, 23.228], [0.283, 4.234, 23.226], [8.199, 5.98, 24.326], [8.212, 7.524, 20.326], [5.254, 0.248, 19.472], [4.492, 0.672, 17.509], [6.976, 5.921, 20.487], [5.593, 4.014, 20.942], [4.096, 4.23, 24.752], [5.53, 0.73, 23.229], [9.344, 0.733, 24.753], [7.067, 0.338, 16.596], [1.691, 9.482, 22.743], [2.847, 4.476, 20.106], [9.347, 4.232, 24.751], [9.475, 9.6, 15.217], [0.899, 7.87, 16.579], [9.662, 2.485, 22.936], [8.895, 1.836, 19.793], [3.768, 8.692, 15.996], [8.197, 9.48, 24.327], [9.667, 9.485, 22.938], [4.414, 2.48, 22.938], [2.55, 1.282, 17.825], [0.493, 4.167, 21.11], [6.941, 5.983, 22.742], [9.665, 5.983, 22.932], [7.329, 10.158, 19.713], [4.546, 3.891, 19.173], [8.096, 4.321, 20.706], [7.18, 2.581, 20.696], [8.196, 2.482, 24.328], [4.416, 9.479, 22.935], [6.942, 9.477, 22.744], [6.906, 4.234, 24.698], [1.655, 7.731, 24.695], [5.854, 9.059, 16.307], [1.692, 5.979, 22.739], [5.826, 2.019, 16.727], [5.305, 5.816, 19.142], [4.416, 5.98, 22.935], [0.28, 0.736, 23.228], [5.749, 1.046, 21.189], [0.794, 6.023, 18.618], [1.623, 10.068, 18.396], [1.587, 9.367, 20.529], [1.78, 2.654, 20.675], [9.347, 7.73, 24.748], [1.018, 0.772, 21.043], [0.283, 7.731, 23.223], [5.534, 7.729, 23.228], [2.947, 5.979, 24.324], [2.946, 2.482, 24.327], [4.096, 7.729, 24.752], [4.432, 7.69, 19.494], [2.947, 9.479, 24.326], [6.939, 2.48, 22.745], [6.903, 0.731, 24.698], [1.361, 5.973, 20.604], [4.739, 2.74, 15.159], [6.062, 2.231, 18.89], [6.635, 5.625, 17.083], [1.995, 3.106, 14.675], [8.538, 8.622, 17.703], [10.083, 9.457, 19.463], [2.447, 9.648, 13.669], [9.017, 3.392, 17.617], [2.277, 0.614, 15.947], [7.721, 5.842, 18.311], [3.335, 3.215, 17.237], [6.113, 4.042, 14.382], [8.661, 1.012, 15.431], [3.182, 6.959, 17.889], [7.274, 2.439, 15.208], [1.723, 6.515, 17.28], [2.709, 7.455, 20.44], [9.812, 0.884, 17.131], [5.803, 7.037, 16.682], [10.087, 1.871, 14.358], [7.283, 5.197, 15.504], [3.359, 10.041, 15.105], [3.194, 3.974, 15.56], [9.741, 2.211, 18.39], [8.411, 8.924, 19.411], [5.709, 4.081, 17.292], [0.422, 7.724, 21.141]]}, "structure_after_r2SCAN": {"cell_angstrom": [10.5, 10.5, 30.0], "elements": "O O O Si O Si Si Si O O O O O O Si O Si Si O O O O O O Si O Si O O Si Si Si O Si O O O Si Si O O O O O O O O Si O O O Si O Si O O O O O O Si O Si O Si O Si O Si O Si O O O O O O O Hf O O O O O O Hf Hf Hf O Hf O Hf O O Hf O O O O O O O O O O Hf O O Hf O O O O Hf O Hf Hf O O O O Hf O Hf O O Hf O O O Hf Hf O O Hf Hf Hf Hf O Hf Hf O O Hf O O V O O O O O O O O Sn Sn O O V O O O O O V V V V O O", "tags": "101000111111111001111000110001010101111100111011101011100000001001110000112112112122122211111222121211211222112211112222212112211111212222212221111111111111111111111111111", "positions_angstrom": [[5.057, -0.135, 14.798], [4.009, 0.845, 5.843], [1.15, 2.676, 12.276], [4.506, 9.771, 5.958], [3.148, 3.468, 6.31], [2.521, 4.906, 6.907], [3.506, 5.304, 9.88], [9.309, 2.917, 9.34], [4.149, 10.28, 11.839], [8.981, 5.391, 12.084], [10.58, 4.44, 13.949], [7.268, 8.375, 14.842], [4.518, 6.277, 10.702], [9.449, 6.85, 14.307], [5.534, 0.208, 11.126], [4.399, 2.02, 8.203], [7.486, 9.611, 6.149], [4.176, 2.362, 9.788], [6.949, 10.358, 11.853], [2.73, 1.814, 10.21], [8.812, 8.785, 12.702], [7.993, 0.663, 6.008], [10.472, 0.589, 6.392], [8.596, 8.468, 5.735], [7.815, 9.004, 11.454], [0.818, 6.56, 12.538], [9.773, 7.464, 6.291], [3.448, 8.718, 5.247], [9.188, 4.302, 8.42], [1.326, 1.735, 10.977], [3.411, 1.947, 6.905], [10.067, 5.802, 13.23], [0.634, 7.739, 5.401], [0.724, 2.957, 13.807], [2.069, 1.305, 7.564], [1.424, 0.172, 11.507], [2.559, 8.234, 11.328], [8.76, 8.322, 14.273], [1.446, 7.072, 11.15], [8.355, 3.232, 10.605], [2.666, 6.396, 6.199], [0.243, 10.16, 8.788], [8.673, 9.07, 10.05], [4.134, 3.885, 10.268], [2.053, 5.759, 10.417], [9.349, 5.873, 6.218], [5.677, 9.876, 9.783], [2.644, 9.695, 12.007], [0.32, 7.768, 10.255], [8.902, 1.745, 8.286], [5.378, 1.745, 10.683], [9.834, 4.478, 6.932], [6.713, 7.801, 11.339], [7.778, 4.534, 11.395], [0.204, 2.325, 9.952], [1.863, 9.152, 7.087], [10.144, 7.732, 7.868], [6.03, 9.548, 5.376], [9.42, 3.087, 6.126], [0.948, 4.583, 7.08], [9.185, 1.55, 6.686], [3.348, 5.159, 8.264], [6.017, 6.734, 10.331], [7.209, 9.273, 7.712], [2.166, 7.961, 5.972], [6.738, 4.039, 12.523], [10.057, 8.712, 9.215], [7.013, 5.46, 10.293], [1.078, 0.036, 7.448], [4.611, 9.432, 7.556], [5.838, 8.989, 8.51], [5.655, 7.423, 8.898], [4.454, 4.823, 14.654], [2.356, 4.941, 16.22], [1.975, 3.928, 24.646], [5.851, 8.712, 18.35], [5.902, 7.186, 21.01], [4.414, 0.419, 24.696], [10.635, 9.156, 17.315], [3.933, 9.405, 20.017], [2.01, 2.182, 22.69], [1.302, 2.176, 18.652], [1.974, 0.428, 24.643], [7.226, 7.423, 24.647], [3.763, 1.654, 19.547], [5.851, 3.922, 23.173], [0.603, 3.925, 23.171], [8.519, 5.671, 24.271], [8.493, 7.274, 20.315], [5.518, -0.013, 19.426], [4.755, 0.315, 17.415], [7.284, 5.647, 20.43], [5.882, 3.733, 20.874], [4.416, 3.921, 24.697], [5.851, 0.42, 23.174], [9.664, 0.424, 24.699], [7.252, 0.162, 16.499], [2.012, 9.173, 22.689], [3.137, 4.175, 20.013], [9.667, 3.923, 24.696], [9.637, 9.452, 15.149], [1.091, 7.614, 16.508], [9.982, 2.176, 22.881], [9.19, 1.583, 19.728], [3.945, 8.442, 15.887], [8.518, 9.171, 24.272], [9.988, 9.176, 22.883], [4.734, 2.171, 22.883], [2.816, 0.954, 17.779], [0.813, 3.855, 21.052], [7.261, 5.674, 22.687], [9.986, 5.674, 22.877], [7.618, 9.927, 19.668], [4.846, 3.612, 19.125], [8.377, 4.027, 20.627], [7.466, 2.286, 20.638], [8.516, 2.173, 24.274], [4.736, 9.17, 22.881], [7.262, 9.168, 22.69], [7.226, 3.925, 24.643], [1.976, 7.422, 24.64], [5.98, 8.885, 16.289], [2.012, 5.67, 22.684], [5.97, 1.796, 16.643], [5.599, 5.544, 19.038], [4.736, 5.671, 22.88], [0.6, 0.427, 23.173], [6.03, 0.767, 21.132], [1.049, 5.812, 18.6], [1.881, 9.76, 18.326], [1.885, 9.06, 20.488], [2.087, 2.344, 20.627], [9.668, 7.421, 24.693], [1.32, 0.47, 20.98], [0.603, 7.422, 23.168], [5.854, 7.42, 23.174], [3.267, 5.67, 24.269], [3.266, 2.172, 24.272], [4.416, 7.42, 24.697], [4.72, 7.412, 19.458], [3.267, 9.17, 24.271], [7.26, 2.171, 22.69], [7.223, 0.422, 24.643], [1.669, 5.676, 20.572], [4.971, 2.539, 15.006], [6.312, 1.965, 18.808], [6.847, 5.445, 17.088], [2.192, 2.957, 14.582], [8.79, 8.381, 17.662], [10.348, 9.199, 19.41], [2.507, 9.427, 13.599], [9.334, 3.193, 17.571], [2.456, 0.364, 15.889], [7.981, 5.652, 18.274], [3.682, 2.824, 17.112], [6.356, 3.892, 14.403], [8.877, 0.86, 15.412], [3.381, 6.826, 17.863], [7.481, 2.284, 15.187], [1.948, 6.304, 17.253], [3.034, 7.146, 20.443], [10.041, 0.662, 17.09], [6.004, 6.847, 16.673], [10.26, 1.808, 14.372], [7.514, 5.057, 15.496], [3.497, 9.792, 14.998], [3.44, 3.728, 15.504], [10.039, 1.996, 18.341], [8.68, 8.668, 19.378], [5.961, 3.851, 17.204], [0.72, 7.421, 21.073]]}, "run_times": ["melt and quench of 2 cells with the learned potential PET-MAD, 64 runs (171 atoms): 2,137 to 6,844 s each on 4 vCPUs (AMD EPYC, Intel Xeon).", "r²SCAN relaxation, 128 runs (171 atoms): 112 to 1,856 s each on 16 vCPUs (AMD EPYC, Intel Xeon).", "HSE06 single point, 4 runs (171 atoms): 634 to 1,281 s each on 16 vCPUs (AMD EPYC, Intel Xeon)."]}